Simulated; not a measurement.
{"material": "Sc₃CoC₄ on Si(110)", "family": "metallic compounds on silicon and germanium", "design": {"semiconductor": "Si", "face": "(110)", "contact": "Sc3CoC4"}, "name": "Sc₃CoC₄ on Si(110)", "semiconductor": "Si", "semiconductor_face": "(110)", "contact": "Sc3CoC4", "contact_structure": "relaxed from COD 4109719", "contact_space_group": "Immm", "spin": "none, so any magnetic order is left out", "terminating_element": null, "segregated_element": null, "method": "Periodic cells of alternating semiconductor and contact, each with two interfaces and its own orientation of the contact, which takes the strain. The learned potential PET-MAD chose each cell's endings and arrangement. Our DFT code then relaxed all but the semiconductor's middle in r²SCAN (PAW, 480 eV). A barrier joins r²SCAN's Fermi level to the bulk's HSE06 band edges through the electrostatic potential in that middle, with spin–orbit coupling in the valence edge. It and the interface energy are means of the cell's two interfaces. The interface energy is against the bulk semiconductor and the strained contact, whose strain energy is the learned potential's, at the chemical potentials given, which are in the middle of any range that is left free, and against the pure element for any added atoms. That with no reservoir has each cell at the potentials that favour it least, of those that the two crystals allow. A relaxation has settled once its forces are under 0.12 eV/Å and the next step promises under 0.03 eV, or once they are under 0.35 eV/Å and two steps have gained under 0.03 eV.", "check_against_measurements": {"summary": "This method failed its comparison with measurements on such contacts. Against published barriers of 12 compound contacts on Si and Ge, half of them sputtered nitrides and most with one reading, it was 0.30 eV off (root mean square). The difference between two contacts was 0.36 eV off, which is worse than the 0.26 eV of predicting none, and had the right sign in only 7 of 18 pairs that differ by 0.2 eV or more. Three of the nitrides, including the worst miss, had an amorphous layer at the interface, which the calculation lacks, but it fails without them too. SiGe and interface energies are unchecked. So these values are this method's, and aren't known to be a real contact's.", "properties": {}}, "notes": ["with one cell, the barrier is that of the arrangement found, and another search could give a different one", "every interface is clean and at 0 K; the search lets the outer 3 to 4 Å of each crystal mix, which for a reactive metal can take up most or all of the contact, as that may be only 11 Å thick", "the search is short and can miss the lowest arrangement, and the barriers have no image lowering or band bending", "the k-mesh is shifted to leave out the zone's centre, so states at a band's very edge aren't sampled; a negative barrier means that the Fermi level lies in the band, and its size is rough", "VASP supplied the band edges' small steps from the k-mesh to the true extrema, and the spin–orbit shift"], "electron_barrier_eV": 0.41, "hole_barrier_eV": 0.71, "hse06_band_gap_eV": 1.12, "interface_energy_J_per_m2": 0.41, "interface_energy_with_no_reservoir_J_per_m2": 1.35, "values_are": "means over the cells", "cells_without_a_result": 0, "barrier_standard_error_eV": 0.14, "barrier_standard_error_is": "from the 0.14 eV by which such a contact's cells usually scatter", "chemical_potentials_against_the_elements_eV": {"Si": 0.0, "Sc": -0.54, "Co": -1.63, "C": -0.41}, "cells": [{"contact_face": "(101)", "contact_strains_percent": [2.9, 1.3], "area_angstrom2": 83.7, "formula": "C48Co12Sc45Si114", "electron_barrier_eV": 0.41, "hole_barrier_eV": 0.71, "interface_energy_J_per_m2": 0.41, "k_mesh": [4, 2, 1], "largest_force_eV_per_angstrom": 0.065, "relaxation_settled": true, "thickest_mixed_layer_angstrom": 0.0, "contact_atoms": 105, "contact_atoms_over_3.6_angstrom_from_the_semiconductors": 81, "structure_from_the_learned_potential": {"lattice_angstrom": [[3.846, 5.44, 0.0], [-11.539, 5.44, 0.0], [-4.73, 3.311, 42.637]], "species": ["Sc", "Sc", "Sc", "C", "C", "C", "C", "C", "C", "Co", "Co", "Co", "C", "C", "C", "C", "C", "C", "Sc", "Sc", "Sc", "Sc", "Sc", "Sc", "Sc", "Sc", "Sc", "Si", "Si", "Si", "Si", "Si", "Si", "Si", "Si", "Si", "Si", "Si", "Si", "Si", "Si", "Si", "Si", "Si", "Si", "Si", "Si", "Si", "Si", "Si", "Si", "Si", "Si", "Si", "Si", "Si", "Si", "Si", "Si", "Si", "Si", "Si", "Si", "Si", "Si", "Si", "Si", "Si", "Si", "Si", "Si", "Si", "Si", "Si", "Si", "Si", "Si", "Si", "Si", "Si", "Si", "Si", "Si", "Si", "Si", "Si", "Si", "Si", "Si", "Si", "Si", "Si", "Si", "Si", "Si", "Si", "Si", "Si", "Si", "Si", "Si", "Si", "Si", "Si", "Si", "Si", "Si", "Si", "Si", "Si", "Si", "Si", "Si", "Si", "Si", "Si", "Si", "Si", "Si", "Si", "Si", "Si", "Si", "Si", "Si", "Si", "Si", "Si", "Si", "Si", "Si", "Si", "Si", "Si", "Si", "Si", "Si", "Si", "Si", "Si", "Si", "Sc", "Sc", "Sc", "Sc", "Sc", "Sc", "Sc", "Sc", "Sc", "C", "C", "C", "C", "C", "C", "Co", "Co", "Co", "C", "C", "C", "C", "C", "C", "Sc", "Sc", "Sc", "Sc", "Sc", "Sc", "Sc", "Sc", "Sc", "C", "C", "C", "C", "C", "C", "Co", "Co", "Co", "C", "C", "C", "C", "C", "C", "Sc", "Sc", "Sc", "Sc", "Sc", "Sc", "Sc", "Sc", "Sc", "C", "C", "C", "C", "C", "C", "Co", "Co", "Co", "C", "C", "C", "C", "C", "C", "Sc", "Sc", "Sc", "Sc", "Sc", "Sc"], "cartesian_positions_angstrom": [[-3.013, 7.434, -18.478], [-9.484, 5.631, -18.473], [-0.481, 3.831, -18.404], [-7.258, 6.265, -17.872], [-8.126, 7.478, -17.83], [1.704, 4.478, -17.779], [-5.525, 3.87, -17.81], [0.848, 5.697, -17.759], [-4.669, 2.647, -17.774], [-5.198, 5.894, -17.462], [-2.661, 2.295, -17.354], [-7.829, 9.513, -17.245], [-4.885, 7.94, -17.088], [-5.747, 9.149, -17.072], [-3.193, 5.552, -16.996], [0.239, 0.683, -16.948], [-0.628, 1.922, -16.9], [-2.343, 4.318, -16.903], [-7.385, 4.372, -16.658], [1.592, 2.518, -16.506], [-1.004, 6.221, -16.441], [-6.814, 7.335, -15.898], [-4.33, 3.874, -15.814], [2.053, 5.726, -15.788], [-3.837, 6.993, -15.371], [-10.03, 5.037, -15.335], [-1.237, 3.336, -15.239], [-8.343, 9.078, -14.644], [-7.631, 5.321, -13.764], [-9.423, 7.041, -13.679], [0.018, 5.429, -13.655], [-1.795, 6.909, -13.579], [-5.707, 6.729, -13.445], [-3.705, 5.32, -13.39], [-2.029, 1.481, -13.36], [-0.135, 0.089, -13.276], [-7.697, 4.095, -11.688], [0.018, 4.097, -11.662], [-5.746, 2.76, -11.604], [-9.608, 8.149, -11.588], [-5.764, 8.143, -11.563], [-7.692, 9.506, -11.456], [-1.915, 2.759, -11.438], [-3.823, 4.107, -11.432], [-7.681, 5.433, -9.708], [0.009, 5.443, -9.687], [-1.905, 6.83, -9.663], [-9.61, 6.788, -9.649], [-5.772, 6.826, -9.615], [-1.903, 1.347, -9.571], [-3.839, 5.491, -9.56], [-7.68, 10.87, -9.556], [-7.685, 4.088, -7.744], [0.006, 4.086, -7.734], [1.927, 2.716, -7.715], [-5.756, 2.731, -7.716], [-5.765, 8.166, -7.685], [-1.919, 2.727, -7.672], [-3.836, 4.095, -7.67], [-7.688, 9.512, -7.654], [-5.764, 6.801, -5.768], [-1.917, 6.809, -5.783], [-9.613, 6.801, -5.78], [-1.921, 1.361, -5.76], [-7.688, 5.436, -5.792], [-3.841, 5.449, -5.755], [-11.538, 5.446, -5.753], [0.003, 5.438, -5.788], [-7.693, 4.08, -3.846], [-3.846, 4.08, -3.846], [-7.693, 9.519, -3.846], [0.0, 4.08, -3.846], [-5.77, 8.159, -3.846], [-5.77, 2.72, -3.846], [-9.616, 8.159, -3.846], [-1.923, 2.72, -3.846], [-5.77, 6.8, -1.923], [-1.923, 6.8, -1.923], [-9.616, 6.8, -1.923], [-1.923, 1.36, -1.923], [-7.693, 5.44, -1.923], [-3.846, 5.44, -1.923], [-11.539, 5.44, -1.923], [0.0, 5.44, -1.923], [-7.693, 4.08, 0.0], [-3.846, 4.08, 0.0], [-7.693, 9.519, 0.0], [0.0, 4.08, 0.0], [-5.77, 8.159, 0.0], [-5.77, 2.72, 0.0], [-9.616, 8.159, 0.0], [-1.923, 2.72, 0.0], [-5.77, 6.8, 1.923], [-1.923, 6.8, 1.923], [-9.616, 6.8, 1.923], [-1.923, 1.36, 1.923], [-7.693, 5.44, 1.923], [-3.846, 5.44, 1.923], [-11.539, 5.44, 1.923], [0.0, 5.44, 1.923], [-7.693, 4.08, 3.846], [-3.846, 4.08, 3.846], [-7.693, 9.519, 3.846], [0.0, 4.08, 3.846], [-5.77, 8.159, 3.846], [-5.77, 2.72, 3.846], [-9.616, 8.159, 3.846], [-1.923, 2.72, 3.846], [-5.772, 6.791, 5.752], [-1.929, 6.796, 5.783], [-9.616, 6.808, 5.787], [-1.927, 1.356, 5.762], [-7.697, 5.431, 5.799], [-3.85, 5.434, 5.754], [-11.542, 5.454, 5.74], [-0.005, 5.429, 5.805], [-3.849, 4.033, 7.637], [-7.701, 9.531, 7.636], [-5.786, 8.175, 7.645], [-1.919, 2.695, 7.69], [1.92, 2.737, 7.721], [-1.936, 8.132, 7.733], [-7.698, 4.079, 7.754], [-0.011, 4.089, 7.774], [-3.867, 5.417, 9.508], [-5.775, 6.762, 9.509], [0.0, 0.016, 9.534], [-1.927, 1.378, 9.638], [-9.622, 6.813, 9.659], [-1.945, 6.764, 9.676], [-7.708, 5.426, 9.727], [0.005, 5.428, 9.757], [-7.55, 9.428, 11.349], [-5.65, 8.039, 11.43], [-3.985, 4.202, 11.464], [-1.982, 2.797, 11.513], [-2.048, 8.058, 11.651], [-7.709, 4.1, 11.722], [-9.797, 7.914, 11.754], [-0.052, 4.198, 11.83], [-10.885, 5.884, 12.712], [-6.47, 6.198, 13.308], [2.334, 4.497, 13.398], [-3.857, 2.527, 13.442], [-3.372, 5.659, 13.879], [-5.898, 9.241, 13.855], [-0.875, 2.199, 13.964], [-6.691, 3.304, 14.513], [-9.291, 7.016, 14.586], [-0.313, 5.153, 14.725], [-5.356, 5.216, 14.968], [-7.071, 7.619, 14.966], [-7.933, 8.854, 15.018], [-4.505, 3.986, 15.054], [1.896, 5.832, 15.128], [-2.809, 1.596, 15.162], [-11.405, 5.458, 15.303], [-5.039, 7.235, 15.42], [-2.501, 3.636, 15.532], [-3.033, 6.884, 15.842], [-4.699, 9.278, 15.828], [-2.172, 5.666, 15.872], [-9.403, 5.055, 15.848], [0.428, 2.059, 15.906], [-0.442, 3.269, 15.941], [-7.214, 5.699, 16.473], [1.791, 3.904, 16.542], [-0.837, 7.534, 16.547], [-4.171, 5.171, 17.082], [-6.725, 8.795, 17.046], [-1.551, 1.519, 17.13], [-1.108, 4.599, 17.77], [-3.673, 8.231, 17.706], [-10.076, 6.393, 17.707], [0.268, 6.458, 18.326], [-6.152, 4.655, 18.307], [-8.692, 8.267, 18.32], [-5.316, 3.464, 18.328], [-7.856, 7.08, 18.296], [1.106, 5.271, 18.336], [-3.274, 3.078, 18.737], [-5.831, 6.701, 18.704], [3.151, 4.864, 18.779], [-1.213, 2.682, 19.157], [-3.8, 6.32, 19.129], [-6.355, 9.928, 19.12], [-2.962, 5.132, 19.14], [-5.513, 8.744, 19.118], [-0.373, 1.489, 19.163], [-1.594, 6.989, 19.745], [-7.989, 5.158, 19.739], [0.994, 3.339, 19.744], [-4.949, 4.631, 20.354], [-7.476, 8.212, 20.354], [1.478, 6.423, 20.353], [-1.879, 4.065, 20.964], [-4.434, 7.685, 20.969], [-10.829, 5.855, 20.962], [-0.513, 5.92, 21.544], [-6.912, 4.105, 21.587], [-9.463, 7.718, 21.563], [-6.072, 2.919, 21.582], [-8.627, 6.528, 21.572], [0.325, 4.726, 21.546], [-4.038, 2.542, 21.925], [-6.595, 6.145, 21.994], [2.388, 4.329, 21.958], [-1.994, 2.137, 22.365], [-4.571, 5.768, 22.405], [-7.112, 9.384, 22.371], [-3.734, 4.581, 22.385], [-6.274, 8.194, 22.398], [-1.155, 0.951, 22.376], [-2.349, 6.45, 23.001], [-8.752, 4.612, 23.002], [0.224, 2.804, 22.937], [-5.702, 4.051, 23.663], [-8.254, 7.672, 23.626], [0.668, 5.883, 23.579]]}, "structure_relaxed_in_r2scan": {"lattice_angstrom": [[3.846, 5.44, 0.0], [-11.539, 5.44, 0.0], [-4.741, 3.297, 42.634]], "species": ["Sc", "Sc", "Sc", "C", "C", "C", "C", "C", "C", "Co", "Co", "Co", "C", "C", "C", "C", "C", "C", "Sc", "Sc", "Sc", "Sc", "Sc", "Sc", "Sc", "Sc", "Sc", "Si", "Si", "Si", "Si", "Si", "Si", "Si", "Si", "Si", "Si", "Si", "Si", "Si", "Si", "Si", "Si", "Si", "Si", "Si", "Si", "Si", "Si", "Si", "Si", "Si", "Si", "Si", "Si", "Si", "Si", "Si", "Si", "Si", "Si", "Si", "Si", "Si", "Si", "Si", "Si", "Si", "Si", "Si", "Si", "Si", "Si", "Si", "Si", "Si", "Si", "Si", "Si", "Si", "Si", "Si", "Si", "Si", "Si", "Si", "Si", "Si", "Si", "Si", "Si", "Si", "Si", "Si", "Si", "Si", "Si", "Si", "Si", "Si", "Si", "Si", "Si", "Si", "Si", "Si", "Si", "Si", "Si", "Si", "Si", "Si", "Si", "Si", "Si", "Si", "Si", "Si", "Si", "Si", "Si", "Si", "Si", "Si", "Si", "Si", "Si", "Si", "Si", "Si", "Si", "Si", "Si", "Si", "Si", "Si", "Si", "Si", "Si", "Si", "Si", "Sc", "Sc", "Sc", "Sc", "Sc", "Sc", "Sc", "Sc", "Sc", "C", "C", "C", "C", "C", "C", "Co", "Co", "Co", "C", "C", "C", "C", "C", "C", "Sc", "Sc", "Sc", "Sc", "Sc", "Sc", "Sc", "Sc", "Sc", "C", "C", "C", "C", "C", "C", "Co", "Co", "Co", "C", "C", "C", "C", "C", "C", "Sc", "Sc", "Sc", "Sc", "Sc", "Sc", "Sc", "Sc", "Sc", "C", "C", "C", "C", "C", "C", "Co", "Co", "Co", "C", "C", "C", "C", "C", "C", "Sc", "Sc", "Sc", "Sc", "Sc", "Sc"], "cartesian_positions_angstrom": [[-3.04, 7.427, -18.481], [-9.494, 5.628, -18.469], [-0.498, 3.823, -18.412], [-7.248, 6.281, -17.852], [-8.114, 7.469, -17.813], [1.688, 4.492, -17.751], [-5.534, 3.85, -17.75], [0.85, 5.704, -17.738], [-4.658, 2.656, -17.768], [-5.224, 5.903, -17.396], [-2.676, 2.296, -17.317], [-7.829, 9.499, -17.176], [-4.903, 7.94, -17.097], [-5.741, 9.131, -17.05], [-3.203, 5.558, -17.013], [0.239, 0.708, -16.95], [-0.621, 1.927, -16.914], [-2.362, 4.337, -16.916], [-7.392, 4.391, -16.624], [1.593, 2.535, -16.466], [-1.009, 6.22, -16.443], [-6.848, 7.368, -15.856], [-4.316, 3.884, -15.807], [2.082, 5.725, -15.78], [-3.862, 6.996, -15.361], [-10.036, 5.077, -15.308], [-1.29, 3.329, -15.238], [-8.322, 9.122, -14.582], [-7.647, 5.3, -13.742], [-9.396, 7.055, -13.721], [0.012, 5.404, -13.658], [-1.802, 6.914, -13.57], [-5.707, 6.71, -13.439], [-3.674, 5.305, -13.391], [-2.058, 1.482, -13.357], [-0.117, 0.132, -13.251], [-7.691, 4.09, -11.663], [0.013, 4.074, -11.652], [-5.741, 2.76, -11.587], [-9.61, 8.126, -11.61], [-5.759, 8.136, -11.558], [-7.701, 9.493, -11.477], [-1.921, 2.742, -11.421], [-3.817, 4.104, -11.418], [-7.686, 5.43, -9.695], [0.005, 5.431, -9.687], [-1.903, 6.826, -9.656], [-9.62, 6.779, -9.659], [-5.779, 6.825, -9.61], [-1.905, 1.33, -9.566], [-3.842, 5.494, -9.558], [-7.681, 10.85, -9.564], [-7.69, 4.085, -7.74], [0.004, 4.077, -7.737], [1.924, 2.705, -7.725], [-5.757, 2.73, -7.715], [-5.769, 8.159, -7.681], [-1.923, 2.718, -7.674], [-3.837, 4.095, -7.673], [-7.691, 9.506, -7.657], [-5.766, 6.798, -5.765], [-1.917, 6.808, -5.782], [-9.615, 6.801, -5.782], [-1.923, 1.36, -5.76], [-7.692, 5.431, -5.791], [-3.841, 5.445, -5.756], [-11.541, 5.44, -5.757], [0.002, 5.432, -5.792], [-7.693, 4.08, -3.846], [-3.846, 4.08, -3.846], [-7.693, 9.519, -3.846], [0.0, 4.08, -3.846], [-5.77, 8.159, -3.846], [-5.77, 2.72, -3.846], [-9.616, 8.159, -3.846], [-1.923, 2.72, -3.846], [-5.77, 6.8, -1.923], [-1.923, 6.8, -1.923], [-9.616, 6.8, -1.923], [-1.923, 1.36, -1.923], [-7.693, 5.44, -1.923], [-3.846, 5.44, -1.923], [-11.539, 5.44, -1.923], [0.0, 5.44, -1.923], [-7.693, 4.08, 0.0], [-3.846, 4.08, 0.0], [-7.693, 9.519, 0.0], [0.0, 4.08, 0.0], [-5.77, 8.159, 0.0], [-5.77, 2.72, 0.0], [-9.616, 8.159, 0.0], [-1.923, 2.72, 0.0], [-5.77, 6.8, 1.923], [-1.923, 6.8, 1.923], [-9.616, 6.8, 1.923], [-1.923, 1.36, 1.923], [-7.693, 5.44, 1.923], [-3.846, 5.44, 1.923], [-11.539, 5.44, 1.923], [0.0, 5.44, 1.923], [-7.693, 4.08, 3.846], [-3.846, 4.08, 3.846], [-7.693, 9.519, 3.846], [0.0, 4.08, 3.846], [-5.77, 8.159, 3.846], [-5.77, 2.72, 3.846], [-9.616, 8.159, 3.846], [-1.923, 2.72, 3.846], [-5.768, 6.8, 5.755], [-1.93, 6.796, 5.782], [-9.613, 6.816, 5.792], [-1.924, 1.36, 5.76], [-7.695, 5.438, 5.797], [-3.851, 5.432, 5.755], [-11.539, 5.459, 5.739], [-0.001, 5.43, 5.8], [-3.845, 4.031, 7.636], [-7.7, 9.553, 7.643], [-5.785, 8.194, 7.642], [-1.911, 2.698, 7.686], [1.931, 2.744, 7.728], [-1.938, 8.138, 7.725], [-7.694, 4.093, 7.754], [-0.004, 4.093, 7.763], [-3.872, 5.424, 9.493], [-5.769, 6.784, 9.497], [0.012, 0.032, 9.554], [-1.93, 1.389, 9.633], [-9.618, 6.839, 9.682], [-1.947, 6.767, 9.658], [-7.702, 5.451, 9.721], [0.002, 5.436, 9.731], [-7.571, 9.395, 11.328], [-5.63, 8.045, 11.432], [-4.014, 4.223, 11.464], [-1.983, 2.816, 11.512], [-2.039, 8.053, 11.641], [-7.699, 4.123, 11.728], [-9.831, 7.916, 11.793], [-0.042, 4.228, 11.811], [-10.907, 5.85, 12.655], [-6.407, 6.205, 13.312], [2.343, 4.458, 13.379], [-3.828, 2.54, 13.434], [-3.379, 5.652, 13.879], [-5.925, 9.248, 13.853], [-0.84, 2.168, 13.929], [-6.681, 3.315, 14.515], [-9.286, 7.002, 14.541], [-0.301, 5.146, 14.694], [-5.33, 5.199, 14.987], [-7.071, 7.609, 14.986], [-7.931, 8.828, 15.023], [-4.489, 3.979, 15.085], [1.897, 5.845, 15.122], [-2.786, 1.596, 15.168], [-11.402, 5.476, 15.247], [-5.016, 7.24, 15.39], [-2.468, 3.633, 15.47], [-3.034, 6.881, 15.84], [-4.695, 9.272, 15.81], [-2.157, 5.687, 15.821], [-9.38, 5.044, 15.824], [0.422, 2.067, 15.89], [-0.442, 3.257, 15.922], [-7.194, 5.714, 16.486], [1.802, 3.909, 16.541], [-0.804, 7.549, 16.553], [-4.156, 5.164, 17.096], [-6.725, 8.787, 17.045], [-1.555, 1.518, 17.13], [-1.11, 4.594, 17.765], [-3.673, 8.223, 17.712], [-10.072, 6.388, 17.703], [0.27, 6.453, 18.329], [-6.149, 4.657, 18.318], [-8.692, 8.262, 18.311], [-5.308, 3.463, 18.327], [-7.845, 7.075, 18.299], [1.11, 5.268, 18.328], [-3.27, 3.069, 18.756], [-5.824, 6.701, 18.7], [3.148, 4.866, 18.779], [-1.218, 2.676, 19.145], [-3.805, 6.316, 19.137], [-6.358, 9.923, 19.111], [-2.954, 5.124, 19.132], [-5.517, 8.733, 19.109], [-0.374, 1.484, 19.144], [-1.599, 6.988, 19.748], [-7.992, 5.157, 19.735], [0.988, 3.334, 19.738], [-4.948, 4.632, 20.355], [-7.484, 8.202, 20.352], [1.476, 6.419, 20.354], [-1.882, 4.063, 20.97], [-4.44, 7.678, 20.973], [-10.834, 5.848, 20.96], [-0.521, 5.913, 21.566], [-6.916, 4.103, 21.6], [-9.479, 7.712, 21.576], [-6.075, 2.913, 21.597], [-8.628, 6.52, 21.57], [0.324, 4.72, 21.562], [-4.043, 2.53, 21.932], [-6.609, 6.135, 22.007], [2.377, 4.328, 21.948], [-2.005, 2.129, 22.378], [-4.589, 5.76, 22.408], [-7.125, 9.373, 22.38], [-3.742, 4.573, 22.398], [-6.284, 8.178, 22.389], [-1.164, 0.944, 22.378], [-2.362, 6.446, 23.005], [-8.76, 4.612, 22.995], [0.216, 2.802, 22.942], [-5.709, 4.048, 23.663], [-8.277, 7.671, 23.611], [0.664, 5.876, 23.577]]}}], "notes_on_the_results": {"notes": ["the search could add or remove atoms at the chemical potentials given, as if from a reservoir, and the interface energy includes what that gained; had the two crystals been their only source, with pure elements left over, the same cells would give 1.35 J/m², or less if those elements reacted in turn"]}, "run_times": ["structure search with the learned potential PET-MAD, 3 runs (110 to 219 atoms): 625 to 1,341 s each on 16 vCPUs (AMD EPYC).", "r²SCAN relaxation in our DFT code (219 atoms): 345 s on 16 vCPUs (AMD EPYC).", "r²SCAN single point in our DFT code (219 atoms): 977 s on 16 vCPUs (AMD EPYC)."]}